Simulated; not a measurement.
{"formula": "CH4Co2O7P2", "space_group": "C2/c", "property": "effective masses", "method": {"name": "r²SCAN+rVV10 without spin–orbit coupling or phonons, as the bare bands' conductivity masses, averaged over each edge's carriers at 300 K", "program": "The DFT code and BoltzTraP2 26.3.1"}, "notes": ["A carrier's mass is the harmonic mean over directions.", "The distance to the next band is the least at one k-point, among the states within 0.1 eV of the edge.", "The moments are held in their order, which a real crystal may have lost at 300 K. Another order, even of nearly the same energy, can halve or double a heavy mass.", "Values are capped at 50 mₑ. A heavier mass is only rough, and the interpolation's noise can make it far too light.", "The remaining notes are on the crystal's structure and ground state.", "Without a U, the gap in r²SCAN+rVV10 of a compound with moments on an open d shell can be several times too narrow.", "r²SCAN+rVV10 can choose the wrong magnetic order, or give one to a crystal that really has none."], "caution": "Some of these results are doubtful; see the notes after them.", "structure": {"cell": {"a": 18.742, "b": 8.201, "c": 8.863, "beta": 106.86}, "sites": [["Co", "4c", 0.25, 0.25, 0], ["Co", "4e", 0, 0.5263, 0.25], ["Co", "8f", 0.1844, 0.3876, 0.4339], ["H", "8f", 0.0672, 0.3031, 0.5415], ["H", "8f", 0.0616, 0.0739, 0.1771], ["H", "8f", 0.0926, 0.0402, 0.0089], ["H", "8f", 0.1438, 0.2309, 0.6489], ["C", "8f", 0.1037, 0.1081, 0.1194], ["P", "8f", 0.0931, 0.3222, 0.0749], ["P", "8f", 0.1946, 0.0438, 0.243], ["O", "8f", 0.0199, 0.3439, 0.9429], ["O", "8f", 0.0883, 0.4085, 0.2278], ["O", "8f", 0.1177, 0.272, 0.5414], ["O", "8f", 0.1592, 0.3825, 0.0235], ["O", "8f", 0.1843, 0.1248, 0.8065], ["O", "8f", 0.2217, 0.1708, 0.3731], ["O", "8f", 0.2467, 0.0427, 0.1377]], "relaxed_in": "r²SCAN+rVV10", "starting_structure": "a measured one from the Crystallography Open Database"}, "values": {"electron_mass_mₑ": 49, "electron_masses_by_direction_mₑ": {"at 11° from the normal to the bc plane": 20, "along b": "over 50", "at 11° from c": "over 50"}, "electron_density_of_states_mass_mₑ": 15, "effective_density_of_conduction_states_at_300_K_per_cm3": 1.5e+21, "distance_to_the_next_conduction_band_of_its_spin_eV": 0.0, "hole_mass_mₑ": "over 50", "hole_masses_by_direction_mₑ": {"at 8° from c": "over 50", "along b": "over 50", "at 8° from the normal to the bc plane": "over 50"}, "hole_density_of_states_mass_mₑ": 21, "effective_density_of_valence_states_at_300_K_per_cm3": 2.5e+21, "distance_to_the_next_valence_band_of_its_spin_eV": 0.0}, "ground_state": {"method": "r²SCAN+rVV10", "program": "dft", "energy_above_hull_meV_per_atom": 37, "magnetic_order": "antiferromagnetic"}, "notes_on_the_results": {"notes": ["Electrons: 20.1 mₑ at 11° from the normal to the bc plane, 130 along b and 320 at 11° from c, with a harmonic mean of 49.4. Their density-of-states mass, with all bands and valleys, is 15.4 mₑ. At the edge's own wavevector, the next band of its spin lies 0.04 eV higher. Among the states within 0.1 eV of the edge, that vertical distance falls to zero.", "Holes: 220 mₑ at 8° from c, 400 along b and 840 at 8° from the normal to the bc plane, with a harmonic mean of 360. Their density-of-states mass, with all bands and valleys, is 21.4 mₑ. Two bands of one spin meet at the edge, to within 5 meV.", "The gap of these bands, 1.55 eV, is well under HSE06's, 4.45, but HSE06 can overstate the gaps of such compounds, so either may be the nearer.", "The magnetic cell is twice as large as the crystal's primitive cell. That folds the bands, so the next band can be the same one, brought from another wavevector.", "The interpolation failed our checks on a uniform k-mesh of 50 points, so these masses are from one of 147, with any finer points near the band edges."], "on_the_method": {"known_error": "We have no test on magnets or on bands as narrow as its electrons' and holes', whose masses depend strongly on the functional, and whose real carriers often hop as small polarons."}}, "run_times": {"this_property": ["r²SCAN+rVV10 single point with band energies, 16 runs (128 atoms, 32 k-points, spin-polarised): from 93 s (bands at 1 k-point) to 10 min (bands at 160 k-points) on 16 vCPUs, summing to 1.8 h.", "BoltzTraP2, band interpolation and Boltzmann transport, 2 runs (128 atoms, 48 bands): 7 s (78 irreducible k-points) and 12 s (307 irreducible k-points) on 4 vCPUs (AMD EPYC).", "Together these used 29 vCPU-hours."]}}